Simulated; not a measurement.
{"formula": "KBeP3O9", "space_group": "P2_12_12_1", "property": "orbital make-up of the electronic states", "method": {"name": "r²SCAN, with Löwdin's projections of the states", "program": "our DFT code", "known_error": "In our tests on 61 crystals, our DFT code and VASP agreed within 0.05 eV on a centre and 1 point on a share nine times in ten, but another choice of orbitals often changes a share by 10 to 60% of itself, and typically moves a centre by 0.1 eV, or by 0.3 for an early metal's d and 0.7 for a metal's p."}, "notes": ["Our DFT code projects the states on free atoms' orbitals, made orthogonal by Löwdin's method, and our own script averages over energy, so counts and shares are approximate.", "A shell's centre is the mean energy of the middle 80% of its filled states, over all its element's atoms, and its marks are the means around their 10% and 90% points. Its count includes its share of the bonds, so a formally empty shell has one too.", "What a shell has below the lowest energy that is counted, as in the 2s bands of N, O and F, is left out, so its count can be short.", "Energies are from the valence-band top, and states are counted down to −12 eV, or −17 for K 3p. A shell may have gaps between its marks, so its centre is a mean and needn't be a level. Weight in a distant band can pull a mark far out, and the centre too.", "The shares of the highest filled and the lowest empty state are means over any states that are degenerate with them. Those within 0.3 eV can differ, since a flatter band nearby can outweigh that state.", "The remaining notes are on the crystal's structure and ground state.", "The gap in r²SCAN is typically 20 to 30% too narrow, by our tests."], "caution": "Some of these results are doubtful; see the notes after them.", "values": {"filled_shells": {"K 3p": {"electrons_per_atom": 6.0, "centre_eV": -10.23, "lower_mark_eV": -10.3, "upper_mark_eV": -10.2}, "P 3p": {"electrons_per_atom": 1.2, "centre_eV": -5.59, "lower_mark_eV": -9.8, "upper_mark_eV": -1.8}, "O 2p": {"electrons_per_atom": 5.0, "centre_eV": -2.84, "lower_mark_eV": -7.4, "upper_mark_eV": -0.4}}, "shares_within_0.3_eV_of_the_valence_band_top_percent": {"O 2p": 97, "P 3p": 1, "the rest": 2}, "shares_within_0.3_eV_of_the_conduction_band_bottom_percent": {"O 2p": 4, "P 3p": 1, "the rest": 95}, "shares_of_the_highest_filled_state_percent": {"O 2p": 98, "P 3p": 1, "the rest": 2}, "shares_of_the_lowest_empty_state_percent": {"O 2p": 3, "the rest": 97}}, "structure": {"cell": {"a": 7.864, "b": 8.609, "c": 11.447}, "sites": [["K", "4a", 0.0021, 0.202, 0.0693], ["Be", "4a", 0.1803, 0.2921, 0.3726], ["P", "4a", 0.1809, 0.5043, 0.703], ["P", "4a", 0.1901, 0.9962, 0.7992], ["P", "4a", 0.1916, 0.7946, 0.1178], ["O", "4a", 0.0032, 0.9233, 0.8006], ["O", "4a", 0.0144, 0.8566, 0.1263], ["O", "4a", 0.1859, 0.0787, 0.6724], ["O", "4a", 0.1909, 0.1398, 0.2883], ["O", "4a", 0.2027, 0.6505, 0.2037], ["O", "4a", 0.2038, 0.57, 0.8231], ["O", "4a", 0.2143, 0.6005, 0.5992], ["O", "4a", 0.2171, 0.1112, 0.8928], ["O", "4a", 0.2398, 0.2454, 0.5016]], "relaxed_in": "r²SCAN", "starting_structure": "a measured one from the Crystallography Open Database"}, "ground_state": {"method": "r²SCAN", "program": "our DFT code", "energy_above_hull_meV_per_atom": 0, "magnetic_order": "none"}, "notes_on_the_results": {"notes": ["The highest energy at which K 3p holds most of the states is −10.11 eV, with no empty range between that and the next filled states.", "The rest of the states lies in shells that aren't named, such as most elements' outer s, or in no orbital, as between the atoms. At the conduction-band bottom it is so large that the named shells are a poor description. Most metals' empty p shells aren't projected on, so their neighbours' counts and shares take in part of that weight."]}, "run_times": {"this_property": ["Our DFT code, r²SCAN single point with density of states (56 atoms, 36 k-points, 245-point k-mesh for the density of states): 3.2 min on 16 vCPUs (AMD EPYC)."]}}